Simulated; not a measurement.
{"formula": "MgCo4(P2O7)4", "space_group": "P1", "property": "spontaneous polarisation and its reversal", "method": {"name": "r²SCAN+U (U = 2.3 eV on Co), with a search for a non-polar structure from which the Berry phase could be followed, at 0 K", "program": "The DFT code, with our own scripts for that search", "known_error": "The error of these figures isn't known, since our tests against measurement counted no such run."}, "notes": ["References were sought only in the crystal's primitive cell. An antipolar order that needs a larger cell wasn't tried, and could lie far lower, even below the crystal.", "The remaining notes are on the crystal's structure and ground state.", "In our tests on oxides, the gap in r²SCAN with a U missed measured ones by 0.5 eV on average, and was about as often too wide as too narrow.", "r²SCAN+U can choose the wrong magnetic order, or give one to a crystal that really has none."], "caution": "Some of these results are doubtful; see the notes after them.", "values": {"spontaneous_polarisation_μC_per_cm2": null, "switching_barrier_upper_bound_meV_per_atom": null, "polar_well_depth_upper_bound_meV_per_atom": null, "ideal_switching_field_upper_bound_MV_per_cm": null}, "structure": {"cell": {"a": 6.928, "b": 8.085, "c": 9.393, "alpha": 90.77, "beta": 108.44, "gamma": 89.66}, "sites": [["Mg", "1a", 0.0034, -0.0018, 0.0037], ["Co", "1a", 0.1933, 0.1665, 0.4154], ["Co", "1a", 0.2214, 0.2364, 0.9035], ["Co", "1a", 0.6151, 0.665, 0.9284], ["Co", "1a", 0.6454, 0.7156, 0.4332], ["P", "1a", 0.3738, 0.8511, 0.6379], ["P", "1a", 0.4005, 0.5119, 0.138], ["P", "1a", 0.444, 0.0151, 0.2206], ["P", "1a", 0.4528, 0.3552, 0.7027], ["P", "1a", 0.84, 0.9046, 0.2172], ["P", "1a", 0.8496, 0.478, 0.7217], ["P", "1a", 0.9807, 0.9798, 0.6329], ["P", "1a", 0.9959, 0.3942, 0.1263], ["O", "1a", 0.014, 0.2514, 0.0214], ["O", "1a", 0.0111, 0.112, 0.5281], ["O", "1a", 0.0253, 0.0474, 0.7952], ["O", "1a", 0.0173, 0.3369, 0.2819], ["O", "1a", 0.0377, 0.0003, 0.2491], ["O", "1a", 0.0563, 0.3964, 0.769], ["O", "1a", 0.1473, 0.8357, 0.6425], ["O", "1a", 0.1637, 0.5291, 0.1267], ["O", "1a", 0.3047, 0.016, 0.0576], ["O", "1a", 0.3258, 0.349, 0.5397], ["O", "1a", 0.3937, 0.157, 0.3117], ["O", "1a", 0.388, 0.0135, 0.56], ["O", "1a", 0.4131, 0.3453, 0.0614], ["O", "1a", 0.4093, 0.2102, 0.7913], ["O", "1a", 0.4099, 0.7183, 0.5324], ["O", "1a", 0.436, 0.5223, 0.7724], ["O", "1a", 0.4382, 0.6536, 0.0423], ["O", "1a", 0.4442, 0.8482, 0.2921], ["O", "1a", 0.5155, 0.8484, 0.7965], ["O", "1a", 0.5296, 0.521, 0.2982], ["O", "1a", 0.6708, 0.0424, 0.2166], ["O", "1a", 0.6899, 0.3345, 0.7142], ["O", "1a", 0.7773, 0.8963, 0.5811], ["O", "1a", 0.7933, 0.4827, 0.0624], ["O", "1a", 0.8026, 0.5569, 0.5698], ["O", "1a", 0.8028, 0.8477, 0.0527], ["O", "1a", 0.8322, 0.6109, 0.8367], ["O", "1a", 0.8347, 0.7678, 0.3215]], "relaxed_in": "r²SCAN+U (U = 2.3 eV on Co)", "starting_structure": "a calculated one from the Materials Project"}, "ground_state": {"method": "r²SCAN+U", "program": "dft", "energy_above_hull_meV_per_atom": 113, "magnetic_order": "ferrimagnetic", "kind_of_order_is_decided_in_this_method": false}, "notes_on_the_results": {"notes": ["No polarisation or barrier is given. The reference is a non-polar structure halfway to the reversed crystal, but it came out with no gap, or one under 0.15 eV, which in a magnet may be a failing of the calculation. Each atom is taken straight to a nearby place of its kind in the reversed copy, so routes on which a group turns far, and most on which layers slide, aren't tried.", "Relaxed with its symmetry held, the reference has space group P-1, and came out 7.0 meV per atom above the crystal.", "With its own axes and origin, it has a = 6.779 Å, b = 8.008 Å, c = 9.562 Å, alpha = 88.84°, beta = 70.35° and gamma = 88.83°, with Mg at 1a (0, 0, 0), Co at 2i (0.207, 0.2332, 0.5075), Co at 2i (0.311, 0.7193, 0.9895), P at 2i (0.1301, 0.4375, 0.813), P at 2i (0.2232, 0.9373, 0.284), P at 2i (0.2611, 0.4365, 0.2172), P at 2i (0.3773, 0.9492, 0.6962), O at 2i (0.0153, 0.292, 0.9138), O at 2i (0.0401, 0.4228, 0.1924), O at 2i (0.1021, 0.7935, 0.3803), O at 2i (0.1367, 0.1022, 0.3555), O at 2i (0.2185, 0.4222, 0.3828), O at 2i (0.2272, 0.9327, 0.1222), O at 2i (0.2365, 0.0464, 0.6312), O at 2i (0.239, 0.8922, 0.8534), O at 2i (0.2532, 0.38, 0.6596), O at 2i (0.2683, 0.527, 0.8819), O at 2i (0.3451, 0.6082, 0.1583), O at 2i (0.3975, 0.2951, 0.1261), O at 2i (0.4606, 0.9194, 0.2783) and O at 2i (0.4913, 0.8039, 0.6067).", "This reference did relax, but we give no depth for the polar well where a calculation on its route failed or is in doubt.", "With a U this crystal's electrons have several states, which weren't searched again in the reference. That could therefore lie lower, so its energy, the well's depth and the field aren't given as values. Where a reference slides back into the crystal, it is relaxed again from a symmetric filling of the orbitals, which can leave it tens of meV per atom too high."]}, "run_times": {"this_property": ["r²SCAN+U relaxation (41 atoms, 45 k-points, spin-polarised, 14 steps): 4.7 min on 16 vCPUs (AMD EPYC).", "r²SCAN+U single point (41 atoms, 90 k-points, spin-polarised): 88 s on 16 vCPUs (AMD EPYC).", "r²SCAN+U single point with band energies, 2 runs (41 atoms, 90 k-points, spin-polarised): 4.4 min (bands at 97 k-points) and 5.6 min (bands at 192 k-points) on 16 vCPUs (Intel Xeon).", "r²SCAN+U single point with Berry-phase polarisation, with its SCF unconverged, 3 runs (41 atoms, 36 k-points, spin-polarised): 3.5 to 10 min each on 16 vCPUs, summing to 20 min.", "Together these used 9.6 vCPU-hours."]}}